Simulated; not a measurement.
{"formula": "Ba4Ir2Ga3", "space_group": "C2/m", "property": "magnetic ground state among collinear orders", "method": {"name": "r²SCAN", "program": "dft", "known_error": "On metals with no moment on V to Ni or in an f shell in our tests, it told rightly whether a magnet has a net moment or is an antiferromagnet in 4 of 7, gave moments to 7 of 18 that have no magnetic order, and made weak magnets' moments several times too large. Its competing phases and elements may have used any of our builds. Put on one zero, their energies agreed within 0.13 meV per atom in nine of ten, but about one magnetic run in fifty ended in another state."}, "notes": ["The moments are spins alone, and a site's is that within a sphere whose radius is about 0.4 of its atom's shortest bond.", "A label such as Ba1 counts that element's sites, in the structure's order.", "The values with spin–orbit coupling rest on a further run, with no atom moved and the spins started along c. All the others leave it out.", "The polarisation is averaged over about 0.1 eV."], "caution": "Some of these results are doubtful; see the notes after them.", "values": {"magnetic_order": "ferromagnetic", "kind_of_order_is_decided_in_this_method": false, "net_moment_μB_per_formula_unit": 0.6, "magnetisation_T": 0.027, "site_moments_μB": {"Ba1": 0.04}, "spin_polarisation_at_fermi_level_percent": 8, "with_spin_orbit": {"net_spin_moment_μB_per_formula_unit": 0.58}, "without_it_on_the_same_k_points": {"net_spin_moment_μB_per_formula_unit": 0.55}, "list_of_orders": [{"order": "parallel spins", "energy_meV_per_magnetic_atom": 0}, {"order": "no moments", "energy_meV_per_magnetic_atom": 6.9}]}, "structure": {"cell": {"a": 17.213, "b": 4.103, "c": 8.025, "beta": 110.91}, "sites": [["Ba", "4i", 0.2252, 0, 0.1832], ["Ba", "4i", 0.4208, 0, 0.5927], ["Ir", "4i", 0.4256, 0, 0.0611], ["Ga", "2a", 0, 0, 0], ["Ga", "4i", 0.0956, 0, 0.7713]], "relaxed_in": "r²SCAN", "starting_structure": "a calculated one from the Alexandria database"}, "ground_state": {"method": "r²SCAN", "program": "dft", "energy_above_hull_meV_per_atom": 55}, "notes_on_the_results": {"notes": ["By their coarse meshes of k-points, the list's energies can be several meV off.", "The magnetic order is undecided, since no order with opposed spins was tried. The values are for parallel spins. DFT often gives a metal weak moments that the real one lacks, so this one's may not be real.", "This is the lowest state found from two collinear starts. The list's distances and energies, per Ba, are from rougher runs with fewer k-points, on the structure relaxed from parallel spins. With the two compared states relaxed and with the full k-points, the best other state lies 5.2 meV per Ba higher. Most of the moment lies outside the spheres of the atoms that count as magnetic, so these energies aren't couplings between those atoms' spins."]}}